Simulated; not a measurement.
{"title": "The residual resistivity of Ta (bcc) with Ge on sites of Ta, 12.0 for each 100 of all its sites", "composition, at.%": {"Ta": 88.0, "Ge": 12.0}, "the perfect crystal": "Ta (bcc), Im-3m (229)", "series": ["The residual resistivity of Ta (bcc) with Ge on sites of Ta", "The residual resistivity of Ta (bcc) with defects, about 12 for each 100 of all the crystal's sites", "The residual resistivity of metals with Ge on sites of the host, about 12 for each 100 of all the crystal's sites"], "method": "The Kubo–Greenwood formula, summed by our own script on the levels and velocities of plane-wave PAW DFT in VASP 6.6.1, in r²SCAN, PBEsol and LDA, all on structures that PBEsol relaxed at 400 eV on 2×2×2 k-points. Each method has one self-consistent run on each cell, on 8 other inequivalent k-points, at 400 eV, with a Gaussian smearing of 0.1 eV and the PBE PAW datasets Ge and Ta. The runs have no spin, and no moments were tried. A periodic cell conducts perfectly by itself, so each one's conductivity, as a mean over directions, was summed with an added scattering rate η of 0.1 to 0.5 eV (a Lorentzian's half width), and fitted to 1/(ρ + aη) + cη. The result is the cells' mean ρ, and the extrapolation is our own. The atoms are at rest, so it leaves out phonons, as well as grain boundaries, surfaces, spin–orbit coupling and localisation beyond the cell.", "structures found by": "Three supercells of different shapes each had 200 Ta sites. In each, 24 random Ta atoms were replaced by Ge. Each cell was shaken and relaxed on the learned potential PET-MAD, and PBEsol then relaxed its atoms and its cell. The disorder is frozen in, and wasn't annealed. We didn't calculate whether the crystal would hold so much, or would hold it in this form, so a real film may instead have other defects, clusters or a second phase.", "our tests": "We compared about 680 of our results with about 3 defects for each 100 sites, in PBEsol, with the dilute limit by another method and program, which they needn't match exactly. In hosts with ample carriers, about 530 defects with no spin gave a median of 0.99 times that limit, with four fifths between 0.78 and 1.22 times, and all between 0.3 and 2.5. Another 70 weak scatterers, whose limit is under 5 µΩ·cm, gave 0.8 to 2.3 times, and 34 that were run with spin 0.2 to 1.9. In semimetals and other hosts with few carriers, 46 gave 0.1 to 3.3 times. That leaves out the cases that we call unresolved and ten whose guests lay in another place, and no larger amount was compared. The functionals share these errors, so their spread is no bound on them.", "lab check": "This method narrowly passed its lab check on crystals. r²SCAN (or PBEsol, for three with moments) was off by a factor of 1.32 on average, where our limit for passing is 1.35, against the measured residual resistivities of 21 crystals with 2 to 26% of vacancies or solutes. It gave 0.6 to 1.3 times the measured value, but 3.5 times for one nitride whose perfect crystal is unstable. It put in the right order all ten pairs that differ only in amount, and whose measured values differ by over 20%. None had interstitials or exchanged atoms, and none was of NiAl, TiN, Ru, Mo, Rh or Ir.", "results": {"r²SCAN": {"the residual resistivity, in µΩ·cm": 70.4, "the same from each cell alone, µΩ·cm": [76.8, 70.4, 64.1], "the same from η of 0.2 to 0.6 eV, µΩ·cm": 71.2, "the same for the perfect crystal, which should give zero, µΩ·cm": 0.0, "states at the Fermi level, per eV and atom": 0.89, "the perfect crystal's states there": 1.2}, "PBEsol": {"the residual resistivity, in µΩ·cm": 67.8, "the same from each cell alone, µΩ·cm": [74.3, 67.7, 61.3], "the same from η of 0.2 to 0.6 eV, µΩ·cm": 68.5, "the same for the perfect crystal, which should give zero, µΩ·cm": 0.0, "states at the Fermi level, per eV and atom": 0.94, "the perfect crystal's states there": 1.3}, "LDA": {"the residual resistivity, in µΩ·cm": 66.6, "the same from each cell alone, µΩ·cm": [73.1, 66.4, 60.2], "the same from η of 0.2 to 0.6 eV, µΩ·cm": 67.3, "the same for the perfect crystal, which should give zero, µΩ·cm": 0.0, "states at the Fermi level, per eV and atom": 0.94, "the perfect crystal's states there": 1.3}}, "the methods' range, as % of their mean": 6, "the resistivity over the number of defects for each 100 of all the sites, µΩ·cm": {"r²SCAN": 5.9, "PBEsol": 5.6, "LDA": 5.5}, "each element's rough share of the states at the Fermi level within the atoms' spheres, in r²SCAN, %": {"Ta": 98, "Ge": 2}, "the relaxed cells, in PBEsol": {"density, g/cm³": 16.1, "the perfect crystal's density, g/cm³": 17.1, "swelling over the perfect crystal with as many sites, % by volume (unsure by 0.5 points or more)": -1.5, "the largest principal strain of any cell against the perfect crystal, at equal volumes, % (unsure by up to 2 points)": 0.6, "rms move of the atoms from their sites, Å": 0.11, "shortest and typical distance from an atom of the first element to the nearest of the second, Å": {"Ge–Ge": [2.74, 3.33], "Ge–Ta": [2.64, 2.73], "Ta–Ta": [2.69, 2.78]}}, "the first cell": {"vectors, Å": [[-3.252, -6.51, -13.067], [3.253, -13.035, 6.541], [-14.568, -1.624, 4.881]], "atoms, Å": [["Ge", -1.44, -14.78, -8.17], ["Ge", -12.94, -12.99, -6.38], ["Ge", -12.9, -19.58, 0.2], ["Ge", -9.73, -16.26, -3.08], ["Ge", -14.39, -14.51, -1.73], ["Ge", -9.8, -9.81, -6.62], ["Ge", -1.77, -8.25, -8.24], ["Ge", 0.01, -13.06, -3.27], ["Ge", -6.43, -16.32, 3.26], ["Ge", -0.05, -13.03, 0.22], ["Ge", -14.69, -7.92, -1.71], ["Ge", -12.94, -9.85, -0.15], ["Ge", -3.23, -6.62, -3.47], ["Ge", -3.26, -12.99, 3.35], ["Ge", -12.94, -9.68, 3.4], ["Ge", -11.2, -11.56, 5.04], ["Ge", -3.26, -6.59, 0.17], ["Ge", -6.48, -13.19, 6.49], ["Ge", -9.95, -6.46, 3.04], ["Ge", -6.32, -6.5, 3.22], ["Ge", -1.6, -1.46, -1.62], ["Ge", -9.56, -12.97, 9.56], ["Ge", -6.57, -9.52, 6.28], ["Ge", -1.78, -8.14, 4.86], ["Ta", -9.78, -19.52, -3.3], ["Ta", -8.23, -17.86, -4.96], ["Ta", -6.5, -16.29, -6.51], ["Ta", -6.53, -19.54, -3.25], ["Ta", -4.93, -17.89, -4.91], ["Ta", -3.2, -16.21, -6.59], ["Ta", -1.62, -17.86, -4.91], ["Ta", -14.56, -14.69, -4.93], ["Ta", -14.46, -18.09, -1.67], ["Ta", -12.94, -16.33, -3.3], ["Ta", -11.29, -14.69, -4.88], ["Ta", -9.77, -13.05, -6.6], ["Ta", -8.08, -11.4, -8.15], ["Ta", -6.48, -9.75, -9.83], ["Ta", -4.87, -8.12, -11.45], ["Ta", -11.42, -17.98, -1.63], ["Ta", -8.17, -14.69, -4.92], ["Ta", -6.49, -13.02, -6.51], ["Ta", -4.86, -11.46, -8.2], ["Ta", -3.29, -9.83, -9.87], ["Ta", -8.12, -17.97, -1.61], ["Ta", -6.5, -16.28, -3.28], ["Ta", -4.86, -14.65, -4.91], ["Ta", -3.23, -13.11, -6.62], ["Ta", -1.63, -11.45, -8.2], ["Ta", -4.88, -17.94, -1.64], ["Ta", -3.23, -16.26, -3.3], ["Ta", -1.48, -14.61, -5.03], ["Ta", -0.04, -16.2, -3.27], ["Ta", -16.22, -9.74, -6.51], ["Ta", -14.64, -8.12, -8.18], ["Ta", -14.57, -11.34, -4.87], ["Ta", -12.96, -9.82, -6.53], ["Ta", -11.42, -8.15, -8.21], ["Ta", -12.94, -13.0, -3.34], ["Ta", -11.29, -11.38, -4.88], ["Ta", -8.12, -8.16, -8.18], ["Ta", -6.49, -6.48, -9.83], ["Ta", -12.98, -16.25, -0.05], ["Ta", -11.41, -14.62, -1.62], ["Ta", -9.71, -13.06, -3.27], ["Ta", -8.12, -11.41, -4.91], ["Ta", -6.45, -9.79, -6.54], ["Ta", -4.85, -8.16, -8.17], ["Ta", -3.3, -6.51, -9.78], ["Ta", -11.32, -17.87, 1.64], ["Ta", -9.75, -16.28, -0.01], ["Ta", -8.05, -14.63, -1.58], ["Ta", -6.45, -13.02, -3.26], ["Ta", -4.83, -11.42, -4.89], ["Ta", -3.19, -9.84, -6.53], ["Ta", -8.12, -17.94, 1.59], ["Ta", -6.48, -16.29, -0.01], ["Ta", -4.81, -14.64, -1.63], ["Ta", -3.14, -13.04, -3.31], ["Ta", -1.53, -11.45, -4.92], ["Ta", -3.25, -16.28, 0.0], ["Ta", -1.58, -14.6, -1.59], ["Ta", 0.0, -16.27, 0.05], ["Ta", -14.56, -8.21, -4.84], ["Ta", -13.02, -6.53, -6.53], ["Ta", -14.56, -11.49, -1.69], ["Ta", -12.96, -9.75, -3.18], ["Ta", -11.36, -8.17, -4.89], ["Ta", -9.74, -6.55, -6.55], ["Ta", -12.93, -12.99, 0.06], ["Ta", -11.32, -11.41, -1.69], ["Ta", -9.69, -9.76, -3.25], ["Ta", -8.09, -8.14, -4.91], ["Ta", -6.48, -6.53, -6.57], ["Ta", -4.86, -4.84, -8.17], ["Ta", -13.01, -16.21, 3.3], ["Ta", -11.35, -14.64, 1.64], ["Ta", -9.73, -13.02, 0.01], ["Ta", -8.08, -11.41, -1.64], ["Ta", -6.45, -9.79, -3.28], ["Ta", -4.86, -8.2, -4.96], ["Ta", -3.2, -6.51, -6.56], ["Ta", -9.74, -16.3, 3.26], ["Ta", -8.07, -14.67, 1.63], ["Ta", -6.45, -13.0, 0.02], ["Ta", -4.79, -11.37, -1.64], ["Ta", -3.17, -9.75, -3.31], ["Ta", -1.5, -8.19, -5.01], ["Ta", -4.81, -14.64, 1.63], ["Ta", -3.17, -13.01, 0.01], ["Ta", -1.54, -11.39, -1.62], ["Ta", -14.5, -11.29, 1.63], ["Ta", -1.67, -14.71, 1.72], ["Ta", 1.63, -14.68, 1.69], ["Ta", -16.24, -6.41, -3.35], ["Ta", -12.96, -6.51, -3.26], ["Ta", -11.28, -8.12, -1.63], ["Ta", -9.72, -6.51, -3.29], ["Ta", -8.07, -4.92, -4.92], ["Ta", -12.96, -13.11, 3.32], ["Ta", -11.39, -11.37, 1.68], ["Ta", -9.72, -9.79, 0.03], ["Ta", -8.06, -8.13, -1.62], ["Ta", -6.43, -6.54, -3.28], ["Ta", -4.88, -4.86, -4.9], ["Ta", -11.31, -14.62, 4.95], ["Ta", -9.74, -13.04, 3.26], ["Ta", -8.12, -11.38, 1.68], ["Ta", -6.48, -9.77, -0.01], ["Ta", -4.78, -8.11, -1.64], ["Ta", -1.64, -4.86, -4.87], ["Ta", -9.75, -16.28, 6.51], ["Ta", -8.11, -14.69, 4.85], ["Ta", -6.44, -13.07, 3.31], ["Ta", -4.88, -11.4, 1.65], ["Ta", -3.2, -9.78, 0.0], ["Ta", -1.63, -8.13, -1.65], ["Ta", -4.8, -14.72, 4.91], ["Ta", -1.65, -11.34, 1.68], ["Ta", 0.03, -9.77, 0.01], ["Ta", -1.62, -14.68, 4.93], ["Ta", -0.04, -12.98, 3.27], ["Ta", 1.63, -11.38, 1.68], ["Ta", -14.6, -4.87, -1.65], ["Ta", -14.53, -8.14, 1.58], ["Ta", -12.97, -6.5, -0.02], ["Ta", -11.34, -4.91, -1.64], ["Ta", -11.44, -8.25, 1.58], ["Ta", -9.74, -6.53, 0.02], ["Ta", -8.05, -4.91, -1.6], ["Ta", -6.48, -3.29, -3.26], ["Ta", -9.8, -9.78, 3.29], ["Ta", -8.12, -8.11, 1.67], ["Ta", -6.42, -6.54, 0.04], ["Ta", -4.78, -4.96, -1.64], ["Ta", -3.23, -3.23, -3.22], ["Ta", -11.29, -14.62, 8.15], ["Ta", -9.56, -13.05, 6.59], ["Ta", -8.06, -11.41, 4.89], ["Ta", -6.51, -9.73, 3.32], ["Ta", -4.87, -8.25, 1.64], ["Ta", -1.67, -5.1, -1.63], ["Ta", -8.05, -14.75, 8.16], ["Ta", -4.93, -11.38, 4.98], ["Ta", -3.27, -9.8, 3.27], ["Ta", -1.57, -8.2, 1.66], ["Ta", 0.03, -6.5, 0.06], ["Ta", -3.27, -13.01, 6.54], ["Ta", -1.62, -11.37, 4.93], ["Ta", 0.03, -9.74, 3.3], ["Ta", 0.01, -12.96, 6.57], ["Ta", 1.64, -11.39, 4.87], ["Ta", -14.62, -4.9, 1.68], ["Ta", -12.97, -6.52, 3.24], ["Ta", -11.42, -4.8, 1.55], ["Ta", -9.71, -3.27, -0.04], ["Ta", -12.89, -9.78, 6.44], ["Ta", -11.28, -8.0, 4.92], ["Ta", -8.08, -4.91, 1.64], ["Ta", -6.45, -3.27, 0.0], ["Ta", -11.23, -11.39, 8.07], ["Ta", -9.66, -9.69, 6.49], ["Ta", -8.26, -7.97, 4.72], ["Ta", -4.85, -4.8, 1.61], ["Ta", -3.19, -3.23, -0.03], ["Ta", -7.92, -11.25, 8.04], ["Ta", -4.76, -8.11, 4.86], ["Ta", -3.27, -6.5, 3.17], ["Ta", -1.63, -4.9, 1.61], ["Ta", -0.02, -3.25, -0.02], ["Ta", 0.06, -6.61, 3.32], ["Ta", -13.0, -3.22, 3.26], ["Ta", -12.93, -6.51, 6.54], ["Ta", -11.36, -4.86, 4.91], ["Ta", -9.74, -3.3, 3.25], ["Ta", -8.1, -1.67, 1.66], ["Ta", -8.2, -5.01, 4.8], ["Ta", -6.49, -3.3, 3.3], ["Ta", -4.89, -1.61, 1.63], ["Ta", -14.5, -21.05, -1.6]]}, "run_times": ["relaxations with the learned potential PET-MAD, and not DFT, 4 runs (200 atoms): 48 to 942 s each on 4 vCPUs (AMD EPYC).", "PBEsol relaxation, in VASP, 5 runs (200 atoms): 259 to 6,134 s each on 32 vCPUs (AMD EPYC, Intel Xeon).", "r²SCAN single point with optical matrix elements, in VASP, 6 runs (200 atoms): 2,304 to 3,876 s each on 32 vCPUs (AMD EPYC, Intel Xeon).", "PBEsol single point with optical matrix elements, in VASP, 6 runs (200 atoms): 925 to 3,747 s each on 32 vCPUs (AMD EPYC, Intel Xeon).", "LDA single point with optical matrix elements, in VASP, 6 runs (200 atoms): 1,363 to 2,838 s each on 32 vCPUs (AMD EPYC, Intel Xeon)."]}